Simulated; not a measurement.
{"material": "amorphous SiO₂/largely crystalline HfO₂ with an oxide layer of 50% Ge and 50% La, at 3.6×10¹⁴ cations/cm²", "family": "thinner and thicker dipole layers between amorphous silica and largely crystalline hafnia", "design": {"dopant": "La", "codopant": "Ge", "share": 50, "cations": 4}, "added_cations_1e14_per_cm2": {"Ge": 1.81, "La": 1.81}, "method": "Learned potentials made this structure. NEP89 quenched the two films, and PET-MAD relaxed them, and then, with every mass set to 25 u, melted the middle of the stack at 5000 K, held it at 3200 K for 4.5 ps, cooled it to 1400 K in 9 ps and then to 100 K, and relaxed it. r²SCAN at 500 eV (PAW, Γ point, dipole correction) then relaxed it for up to 12 steps, towards 0.12 eV/Å. Atoms tagged 0 stayed where the potentials put them, and those tagged 2 moved as one body. The undoped stacks' and crystalline oxides' values were calculated beforehand in the DFT code, with the same PAW files. A threshold shift is the vacuum step of a blank, which is the same stack with a layer of HfO₂, less this stack's. The blank's layer has as many cations as this one. What HSE06 adds to the blank is taken from a blank with eight. No cell was tested for whether bonds still join the silica to the hafnia.", "check_against_measurements": "At this dose the method failed its check. With La, Al and Y, mean shifts from the blank were 0.165 V off, where predicting no shift gives 0.166, though the three came out in the measured order. From the stack with no layer, which wasn't the check's zero, they were 0.05 V off. The measured values were interpolated or scaled from other doses, and the other elements and quantities are unchecked at this one. No measured shift was compared for Ge. Measured with La alone, in other stacks: −55 mV for each 10¹⁴/cm² (Suarez-Segovia et al., IEEE Electron Device Letters), and −0.35 V from a cap of unknown dose (Sato et al., VLSI Symposium 2008).", "limits": "There is no silicon channel, gate metal or fixed charge, and the layer was put at the interface by hand. The potentials have no explicit long-range electrostatics. PET-MAD's energies favour large dipoles more than r²SCAN's do, so it probably exaggerates differences between layers. The slab's free faces can set its gap. The melt's height is fixed by an assumed volume for each oxide, which the added thickness mostly repeats.", "note": "This is one small glass. Its step scatters from glass to glass by 0.6 to 1.2 V, depending on the layer, so only the mean of many is a prediction. A state's shares are as the DFT code divides it among the atoms, and another division would give other shares.", "zero_of_the_shifts": "The blank only adds HfO₂ to HfO₂, which should shift nothing, yet its vacuum step lies 0.21 ± 0.05 V from that of the stack with no layer, for an unknown cause. So the zero of these shifts is unsure by about that much, and those from the blank were mostly more negative than the measured ones.", "threshold_shift_of_all_cells_V": {"mean": -0.225, "standard_error": 0.069, "cells": 127, "mean_from_the_stack_with_no_layer": -0.007}, "r2SCAN": {"vacuum_step_hafnia_less_silica_eV": -0.777, "slab_gap_eV": 4.12, "highest_filled_state_shares": {"O": 0.96, "Si": 0.0, "Hf": 0.04, "Ge": 0.0, "La": 0.0}, "lowest_empty_state_shares": {"O": 0.53, "Si": 0.03, "Hf": 0.34, "Ge": 0.03, "La": 0.08}, "threshold_shift_V": -0.861, "largest_force_left_eV_per_angstrom": 0.105, "dopants": {"Ge": {"effective_coordination_number": 3.93, "oxygen_bond_angstrom": 1.758, "share_of_its_oxygens_on_Si": 0.14, "share_of_its_oxygens_on_Hf": 0.57}, "La": {"effective_coordination_number": 4.92, "oxygen_bond_angstrom": 2.408, "share_of_its_oxygens_on_Si": 0.09, "share_of_its_oxygens_on_Hf": 0.91}}, "Si_O_Si_bridges": 45, "oxygens_on_one_Si": 6, "O_O_bonds": 0}, "HSE06_on_that_structure": {"vacuum_step_hafnia_less_silica_eV": -0.853, "slab_gap_eV": 5.155}, "structure_from_the_learned_potentials": {"cell_angstrom": [10.5, 10.5, 28.0], "elements": "O O Si O Si O Si O O O O Si O Si O O Si O O O O O O Si O O O O Si O O O Si Si Si O O Si O O Si O Si O O Si Si O O Si O Si Si O Si Si O O O O O O O O O O O Si O O Si Si O O Hf Hf O O O Hf Hf O O O O Hf Hf O Hf O Hf Hf O O O O O O O Hf Hf O O O O O O O O O Hf Hf O O O Hf Hf O O Hf O Hf O O O O Hf O Hf Hf O Hf Hf O O O O O Hf O Hf O O O O O O Ge O O O La La O Ge", "tags": "00001100111011010101000000110000100001011011001110101111010001100100101011122122111212212221211121221111211112211212122221222111222112221212122111111111111", "positions_angstrom": [[2.664, 7.051, 7.509], [5.564, 3.476, 7.98], [6.219, 0.589, 7.01], [2.446, 10.055, 8.92], [5.007, 5.908, 13.636], [8.146, 9.806, 10.184], [6.163, 3.412, 6.48], [1.375, 8.033, 5.476], [5.561, 10.132, 13.628], [6.628, 6.958, 10.111], [9.822, 8.361, 11.797], [8.824, 4.387, 7.298], [1.622, 3.512, 12.666], [5.568, 2.072, 11.211], [7.292, 1.156, 8.122], [0.425, 5.667, 11.553], [5.41, 6.345, 5.986], [4.047, 7.094, 9.869], [6.736, 7.254, 5.677], [0.202, 10.213, 10.184], [0.376, 8.959, 7.728], [8.032, 5.595, 7.978], [9.531, 3.603, 8.538], [0.558, 3.048, 8.56], [3.46, 4.846, 8.558], [6.916, 9.828, 6.276], [3.847, 4.799, 13.376], [6.054, 0.901, 10.234], [0.179, 8.973, 6.129], [4.008, 6.889, 5.292], [3.392, 2.081, 8.58], [5.607, 4.732, 5.662], [0.52, 3.964, 11.569], [7.649, 8.38, 6.468], [3.836, 6.4, 8.436], [9.908, 4.815, 6.157], [5.872, 1.86, 6.013], [9.463, 9.86, 11.182], [5.21, 6.528, 7.585], [1.119, 7.806, 9.983], [8.554, 2.101, 11.738], [7.77, 8.082, 8.078], [5.28, 7.506, 10.862], [9.208, 6.699, 9.902], [9.162, 8.438, 5.83], [3.307, 0.58, 7.958], [7.851, 6.81, 9.049], [9.114, 0.591, 12.265], [9.563, 3.327, 12.009], [0.934, 4.253, 6.052], [6.435, 5.107, 13.856], [4.21, 3.451, 8.844], [7.534, 0.712, 9.626], [4.381, 1.27, 12.048], [1.06, 9.247, 9.177], [4.542, 10.04, 12.382], [0.987, 2.714, 5.43], [4.811, 3.29, 10.416], [1.383, 4.032, 7.581], [1.86, 5.415, 5.418], [4.829, 0.07, 7.706], [0.986, 3.303, 10.121], [8.545, 1.854, 10.147], [2.594, 0.757, 6.503], [7.766, 3.491, 6.498], [6.952, 2.446, 12.079], [0.278, 0.039, 5.623], [2.464, 6.873, 5.889], [5.159, 9.104, 11.176], [0.528, 1.597, 7.812], [10.428, 7.096, 10.856], [1.073, 1.298, 6.282], [7.873, 2.901, 15.043], [8.172, 0.274, 18.283], [9.315, 6.791, 17.438], [2.512, 8.697, 22.287], [1.042, 8.7, 20.894], [6.705, 0.557, 16.299], [9.013, 8.708, 20.686], [2.514, 1.695, 22.286], [6.913, 8.61, 18.542], [0.259, 0.138, 19.024], [7.907, 8.267, 16.839], [1.367, 10.448, 22.708], [0.395, 10.111, 14.705], [2.513, 5.193, 22.284], [10.43, 3.446, 21.171], [2.813, 3.53, 15.511], [7.767, 5.198, 22.271], [3.811, 6.946, 22.657], [5.176, 6.947, 21.181], [3.876, 3.606, 17.284], [3.81, 10.446, 22.662], [8.419, 4.957, 16.842], [9.841, 2.209, 16.635], [5.378, 7.526, 18.088], [9.013, 1.697, 20.689], [5.856, 4.342, 16.585], [1.045, 5.196, 20.888], [5.174, 10.447, 21.184], [3.855, 7.531, 16.684], [3.05, 1.013, 14.521], [5.676, 10.254, 19.036], [2.698, 8.401, 18.069], [3.759, 8.701, 20.701], [10.435, 3.59, 19.083], [3.923, 9.464, 15.896], [5.343, 3.559, 18.954], [5.212, 2.561, 14.45], [6.288, 8.698, 20.888], [5.177, 3.446, 21.181], [9.568, 1.789, 18.599], [4.673, 6.711, 14.986], [6.291, 1.695, 20.894], [2.447, 3.374, 18.536], [10.432, 6.947, 21.17], [4.969, 0.562, 15.329], [9.064, 6.95, 22.639], [6.62, 10.445, 22.706], [7.766, 8.698, 22.273], [9.016, 5.199, 20.686], [6.958, 4.708, 18.352], [1.366, 3.447, 22.708], [9.062, 10.45, 22.65], [3.763, 1.694, 20.7], [0.175, 6.93, 19.085], [0.976, 8.797, 18.627], [4.591, 1.719, 17.085], [7.768, 1.696, 22.277], [10.428, 10.45, 21.174], [3.811, 3.443, 22.657], [2.231, 9.558, 14.555], [6.331, 1.381, 18.146], [6.291, 5.198, 20.887], [6.621, 3.451, 22.702], [1.369, 6.944, 22.702], [7.775, 6.621, 18.798], [9.061, 3.449, 22.642], [1.423, 5.015, 18.621], [3.762, 5.193, 20.701], [3.246, 2.834, 13.696], [1.044, 1.698, 20.892], [6.622, 6.949, 22.701], [7.773, 2.903, 18.481], [5.181, 6.787, 12.295], [3.093, 5.636, 17.354], [10.173, 4.47, 14.635], [6.382, 3.77, 14.95], [0.417, 5.516, 16.988], [10.383, 8.502, 17.03], [2.148, 7.677, 15.272], [9.002, 10.217, 15.841], [1.658, 5.502, 14.859], [3.069, 9.469, 12.732], [9.264, 3.687, 15.825]]}, "structure_after_r2SCAN": {"cell_angstrom": [10.5, 10.5, 28.0], "elements": "O O Si O Si O Si O O O O Si O Si O O Si O O O O O O Si O O O O Si O O O Si Si Si O O Si O O Si O Si O O Si Si O O Si O Si Si O Si Si O O O O O O O O O O O Si O O Si Si O O Hf Hf O O O Hf Hf O O O O Hf Hf O Hf O Hf Hf O O O O O O O Hf Hf O O O O O O O O O Hf Hf O O O Hf Hf O O Hf O Hf O O O O Hf O Hf Hf O Hf Hf O O O O O Hf O Hf O O O O O O Ge O O O La La O Ge", "tags": "00001100111011010101000000110000100001011011001110101111010001100100101011122122111212212221211121221111211112211212122221222111222112221212122111111111111", "positions_angstrom": [[2.664, 7.051, 7.509], [5.564, 3.476, 7.98], [6.219, 0.589, 7.01], [2.446, 10.055, 8.92], [4.995, 5.944, 13.547], [8.145, 9.81, 10.185], [6.163, 3.412, 6.48], [1.375, 8.033, 5.476], [5.619, 10.203, 13.503], [6.614, 6.951, 10.087], [9.812, 8.368, 11.789], [8.824, 4.387, 7.298], [1.609, 3.534, 12.632], [5.57, 2.099, 11.185], [7.292, 1.156, 8.122], [0.421, 5.68, 11.524], [5.41, 6.345, 5.986], [4.031, 7.116, 9.85], [6.736, 7.254, 5.677], [0.199, 10.224, 10.182], [0.376, 8.959, 7.728], [8.032, 5.595, 7.978], [9.531, 3.603, 8.538], [0.558, 3.048, 8.56], [3.46, 4.846, 8.558], [6.916, 9.828, 6.276], [3.837, 4.843, 13.253], [6.059, 0.932, 10.21], [0.179, 8.973, 6.129], [4.008, 6.889, 5.292], [3.392, 2.081, 8.58], [5.607, 4.732, 5.662], [0.505, 3.983, 11.55], [7.649, 8.38, 6.468], [3.836, 6.4, 8.436], [9.908, 4.815, 6.157], [5.872, 1.86, 6.013], [9.46, 9.873, 11.181], [5.21, 6.528, 7.585], [1.111, 7.818, 9.974], [8.547, 2.119, 11.72], [7.77, 8.082, 8.078], [5.274, 7.551, 10.814], [9.204, 6.71, 9.891], [9.162, 8.438, 5.83], [3.307, 0.58, 7.958], [7.847, 6.809, 9.045], [9.096, 0.607, 12.256], [9.553, 3.345, 11.971], [0.934, 4.253, 6.052], [6.432, 5.167, 13.719], [4.21, 3.451, 8.844], [7.538, 0.714, 9.623], [4.358, 1.29, 11.968], [1.056, 9.258, 9.178], [4.569, 10.076, 12.289], [0.987, 2.714, 5.43], [4.813, 3.319, 10.402], [1.383, 4.032, 7.581], [1.86, 5.415, 5.418], [4.829, 0.07, 7.706], [0.986, 3.307, 10.113], [8.553, 1.853, 10.132], [2.594, 0.757, 6.503], [7.766, 3.491, 6.498], [6.95, 2.475, 12.042], [0.278, 0.039, 5.623], [2.464, 6.873, 5.889], [5.173, 9.154, 11.067], [0.528, 1.597, 7.812], [10.418, 7.109, 10.845], [1.073, 1.298, 6.282], [7.93, 3.004, 14.834], [8.189, 0.336, 18.15], [9.356, 6.866, 17.272], [2.574, 8.766, 22.11], [1.104, 8.769, 20.717], [6.774, 0.711, 16.145], [9.075, 8.777, 20.51], [2.576, 1.764, 22.11], [6.971, 8.699, 18.414], [0.293, 0.22, 18.838], [7.912, 8.345, 16.684], [1.429, 10.517, 22.531], [0.431, 10.148, 14.522], [2.576, 5.262, 22.108], [10.492, 3.515, 20.995], [2.827, 3.604, 15.416], [7.829, 5.267, 22.094], [3.874, 7.014, 22.48], [5.238, 7.016, 21.005], [3.907, 3.672, 17.176], [3.872, 10.515, 22.485], [8.445, 5.027, 16.693], [9.869, 2.305, 16.457], [5.425, 7.562, 18.031], [9.075, 1.766, 20.512], [5.896, 4.391, 16.437], [1.107, 5.264, 20.712], [5.236, 10.516, 21.007], [3.905, 7.586, 16.61], [3.079, 1.056, 14.472], [5.71, 10.321, 18.868], [2.745, 8.585, 17.903], [3.821, 8.77, 20.524], [10.474, 3.643, 18.914], [4.052, 9.478, 15.76], [5.398, 3.63, 18.795], [5.233, 2.621, 14.307], [6.351, 8.767, 20.711], [5.24, 3.515, 21.004], [9.597, 1.863, 18.419], [4.646, 6.702, 14.916], [6.353, 1.764, 20.718], [2.485, 3.44, 18.421], [10.494, 7.016, 20.993], [5.022, 0.619, 15.222], [9.126, 7.019, 22.463], [6.683, 10.514, 22.529], [7.828, 8.767, 22.096], [9.079, 5.268, 20.51], [7.011, 4.792, 18.202], [1.428, 3.516, 22.531], [9.124, 10.519, 22.473], [3.825, 1.763, 20.524], [0.234, 6.998, 18.902], [1.007, 8.886, 18.454], [4.623, 1.784, 16.956], [7.83, 1.765, 22.1], [10.49, 10.519, 20.997], [3.873, 3.512, 22.48], [2.284, 9.618, 14.478], [6.363, 1.473, 18.019], [6.353, 5.267, 20.71], [6.684, 3.52, 22.526], [1.431, 7.013, 22.526], [7.855, 6.706, 18.637], [9.123, 3.518, 22.466], [1.443, 5.076, 18.468], [3.825, 5.262, 20.524], [3.25, 2.873, 13.627], [1.107, 1.767, 20.715], [6.685, 7.018, 22.524], [7.816, 2.984, 18.322], [5.156, 6.898, 12.265], [3.127, 5.715, 17.267], [10.167, 4.646, 14.459], [6.412, 3.823, 14.808], [0.442, 5.56, 16.828], [10.408, 8.579, 16.866], [2.178, 7.756, 15.221], [9.023, 10.266, 15.672], [1.709, 5.604, 14.707], [3.112, 9.48, 12.661], [9.305, 3.79, 15.645]]}, "run_times": ["melt and quench of 2 cells with the learned potential PET-MAD, 64 runs (155 atoms): 2,180 to 5,433 s each on 4 vCPUs (AMD EPYC, Intel Xeon).", "r²SCAN relaxation, 128 runs (155 atoms): 104 to 811 s each on 16 vCPUs (AMD EPYC, Intel Xeon).", "HSE06 single point, 4 runs (155 atoms): 494 to 588 s each on 16 vCPUs (AMD EPYC)."]}